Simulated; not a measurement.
{"property": "binding energies and charge levels of a defect pair", "host": "diamond", "formula": "C", "space_group": "Fd-3m", "defect": "Al on a site of C next to Si on a site of C", "symbol": "Al_C–Si_C", "method": "The defects' values and the gaps are calculated by DFT, and not measured. The main ones are the hybrid HSE06's, with r²SCAN's beside them where those were obtained. The program is the DFT code, a plane-wave PAW code, at 420 eV, with one mean-value k-point in each supercell. In every functional the cell is held at r²SCAN's lattice, and the host's sites and the distances between them are r²SCAN's. At each charge r²SCAN relaxed many starts in the small cell (sites, bonds made or broken, spins and random moves), and the best of those in the main cell. HSE06 then relaxed the best few at the charges that might be stable, with further starts where a carrier might settle on one atom. In the main cell the lowest states' energies add r²SCAN's change from that k-point to a 2×2×2 mesh. Charged cells have Kumagai and Oba's correction (Phys. Rev. B 89, 195205), by our own code, with the static permittivity. Band edges are the perfect crystal's in the same functional, a hybrid's from a coarse mesh plus r²SCAN's change to a fine one, and they aren't shifted to the measured gap. As a check of the size, r²SCAN's lowest structures were relaxed again in the large cell. There is no spin–orbit coupling, dispersion term or vibrational energy. Each run's spin is collinear and fixed. Open shells with no net spin were tried only on dangling bonds in a covalent crystal, or where some moments had turned over by themselves. Holes on separate anions were mostly tried only with parallel spins, so their net spin is undecided.", "known_error": "Against 60 measured levels of pairs, most of them in Si and none a deep one in an oxide, this method's HSE06 missed by 0.09 eV on average and by at most 0.42, so close levels or spins may be in the wrong order, and 14 of the 60 came out metastable or at or beyond a band's edge. Against 18 measured binding energies HSE06 missed by 0.21 eV on average and by at most 0.74, nearly always binding too strongly. Other functionals' values weren't checked against measurements. Levels in wide-gap oxides and nitrides are probably less sure, since they move with the share of exact exchange. The large cell moved about 95% of r²SCAN's levels and bindings by 0.09 eV or less, though it tends to move a layered host's further. Searching 61 defects again, with three times the random moves, found a lower state in HSE06 for 5 of them, by 0.2 to 0.5 eV, and at 7 of 183 stable charges.", "definitions": "The two parts are nearest neighbours of their kinds of site, and an interstitial lies beside its partner or on an atom beside it. A binding energy is the separate parts' energy less the pair's, so it's positive where they attract. At a fixed charge the parts share it in the cheapest way that their counted states allow, which may leave a hole (h⁺) or an electron (e⁻) to the crystal. At a given Fermi level each has its own stable charge, and electrons come and go at that level. A neutral defect is the lowest of its neutral state and its charged ones with their carriers given to the crystal, at the band's edge or self-trapped. Each charge has the lowest sites, shape and spin that were found for it, so a level may join states on unlike sites. Levels are thermodynamic. Stable charges, structures and unlabelled values are HSE06's. A level at or just beyond an edge is of a localised state, and may lie inside the real gap, above all where HSE06's is too narrow. Another functional's values are for the same charges, from its own valence band, and may lie outside its own gap. They're left out where no such state was obtained in it, or its lowest isn't counted. A state isn't counted if a carrier has over 30% of its weight spread on the far half of the atoms, so shallow, hydrogen-like levels are missing, and such a donor or acceptor shows as charged across the gap. Nor is one in which the host breaks down at an extreme charge, by joining its anions with more holes than the parts bring or by further atoms leaving their sites, though most that have a milder charge's shape do count, as do most pairs with v_O at +2. Such states weren't searched in full. A state's energy is its cell's less the perfect cell's, with its electrons exchanged at the valence band's top and no reservoir for its atoms. Its nearest atoms are in Å from its middle. An atom's moment is the spin in its share of the cell, which can be a neighbour's dangling bond's. A small v is a vacancy.", "notes_with_values_in_HSE06_unless_they_name_another_method": [], "band_gap_eV": {"HSE06": 5.3, "r2SCAN": 4.36}, "binding_energies": {"at_fixed_charge": [{"reaction": "Al_C(+1) + Si_C(0) → Al_C–Si_C(+1)", "binding_eV": {"HSE06": 1.14, "r2SCAN": 0.78, "r2SCAN_in_the_large_cell": 0.69}}, {"reaction": "Al_C(0) + Si_C(0) → Al_C–Si_C(0)", "binding_eV": {"HSE06": -1.38, "r2SCAN": -1.46, "r2SCAN_in_the_large_cell": -1.47}}, {"reaction": "Al_C(-1) + Si_C(0) → Al_C–Si_C(-1)", "binding_eV": {"HSE06": -3.58, "r2SCAN": -3.65, "r2SCAN_in_the_large_cell": -3.61}}, {"reaction": "Al_C(-1) + Si_C(0) + 2 e⁻ → Al_C–Si_C(-3)", "binding_eV": {"HSE06": -3.47}}], "by_fermi_level_in_HSE06": [{"fermi_level": "the valence band's top", "reaction": "Al_C(+1) + Si_C(0) → Al_C–Si_C(+1)", "binding_eV": {"HSE06": 1.14}}, {"fermi_level": "mid-gap", "reaction": "Al_C(-1) + Si_C(0) → Al_C–Si_C(0) + e⁻", "binding_eV": {"HSE06": -3.16}}, {"fermi_level": "the conduction band's bottom", "reaction": "Al_C(-1) + Si_C(0) + 2 e⁻ → Al_C–Si_C(-3)", "binding_eV": {"HSE06": -3.47}}], "between_neutral_defects_in_HSE06": {"binding_eV": {"HSE06": -1.38}, "with_their_carriers_in_the_crystal": []}, "further_apart_in_r2SCAN": {"charge": -1, "about": "Some pairings beyond nearest neighbours, on the nearest pair's kinds of site, each relaxed once at its spin, with no search. A negative energy means that it's bound more strongly.", "pairings": [{"sites_apart_Å": 2.52, "energy_above_the_nearest_pair_eV": {"r2SCAN": -3.97}}, {"sites_apart_Å": 2.95, "energy_above_the_nearest_pair_eV": {"r2SCAN": -3.92}}, {"sites_apart_Å": 3.56, "energy_above_the_nearest_pair_eV": {"r2SCAN": -3.7}}]}}, "stable_charges_in_HSE06": [1, 0, -1, -3], "charge_transition_levels": [{"transition": "(+1/0)", "above_valence_band_eV": {"HSE06": 2.61, "r2SCAN": 2.12, "r2SCAN_in_the_large_cell": 2.1}, "below_conduction_band_in_HSE06_eV": 2.69}, {"transition": "(0/-1)", "above_valence_band_eV": {"HSE06": 3.08, "r2SCAN": 2.76, "r2SCAN_in_the_large_cell": 2.74}, "below_conduction_band_in_HSE06_eV": 2.23}, {"transition": "(-1/-3)", "above_valence_band_eV": {"HSE06": 5.25, "r2SCAN": 4.55, "r2SCAN_in_the_large_cell": 4.53}, "below_conduction_band_in_HSE06_eV": 0.05}], "levels_of_metastable_charges_between": [{"transition": "(-1/-2)", "above_valence_band_eV": {"HSE06": 5.26, "r2SCAN": 4.39, "r2SCAN_in_the_large_cell": 4.38}, "below_conduction_band_in_HSE06_eV": 0.04}, {"transition": "(-2/-3)", "above_valence_band_eV": {"HSE06": 5.24, "r2SCAN": 4.71, "r2SCAN_in_the_large_cell": 4.68}, "below_conduction_band_in_HSE06_eV": 0.07}], "parts_alone": {"Al_C": {"stable_charges_in_HSE06": [1, 0, -1], "charge_transition_levels": [{"transition": "(+1/0)", "above_valence_band_eV": {"HSE06": 0.09, "r2SCAN": -0.12, "r2SCAN_in_the_large_cell": -0.05}, "below_conduction_band_in_HSE06_eV": 5.22}, {"transition": "(0/-1)", "above_valence_band_eV": {"HSE06": 0.88, "r2SCAN": 0.57, "r2SCAN_in_the_large_cell": 0.6}, "below_conduction_band_in_HSE06_eV": 4.43}]}, "Si_C": {"stable_charges_in_HSE06": [0], "charge_transition_levels": []}}, "states": [{"method": "HSE06, with r²SCAN's change to the finer mesh in its energy", "charge": 1, "stable_for_fermi_levels_eV": [0.0, 2.61], "net_spin_μB": 0, "structure": "One Al lies between the sites, with 9 C at 1.78 to 2.17 Å and 1 Si at 2.23 Å. One Si lies 0.31 Å from a 4-fold site of C, with 3 C at 1.79 Å and 1 Al at 2.23 Å. Those two atoms are 2.23 Å apart.", "energy_eV": {"HSE06": -661.192}, "of_which_Kumagai_Oba_correction_eV": 0.457, "nearest_atoms": ["Al 0.64 -0.64 0.64", "Si -0.64 0.64 -0.64", "C 1.00 -1.00 -1.06", "C -1.06 -1.00 1.00", "C 1.00 1.06 1.00", "C 0.20 1.76 -1.76", "C -1.76 -0.20 -1.76", "C -1.76 1.76 0.19", "C 1.90 0.00 1.90", "C 0.00 -1.90 1.90", "C 1.90 -1.90 0.00"]}, {"method": "HSE06, with r²SCAN's change to the finer mesh in its energy", "charge": 0, "stable_for_fermi_levels_eV": [2.61, 3.08], "net_spin_μB": 1, "structure": "One Al lies 0.65 Å from a 4-fold site of C, with 6 C at 1.75 to 2.10 Å and 1 Si at 2.14 Å. One Si lies on a 4-fold site of C, with 3 C at 1.74 Å and 1 Al at 2.14 Å. Those two atoms are 2.14 Å apart. Its largest moments, in μB, are 0.37 on Si and 0.14 on Al.", "energy_eV": {"HSE06": -658.58}, "of_which_Kumagai_Oba_correction_eV": 0, "nearest_atoms": ["Al 0.62 -0.62 0.62", "Si -0.62 0.62 -0.62", "C -1.63 -0.37 -1.63", "C 0.37 1.63 -1.63", "C -1.63 1.63 0.37", "C -0.87 -1.26 1.26", "C 1.26 0.87 1.26", "C 1.26 -1.26 -0.87", "C 2.07 -0.19 2.07", "C 0.19 -2.07 2.07", "C 2.07 -2.07 0.18"], "next_state_found": {"method": "HSE06, with r²SCAN's change to the finer mesh in its energy", "higher_by_eV": {"HSE06": 0.07}, "net_spin_μB": 1, "structure": "One Al lies between the sites, with 9 C at 1.75 to 2.28 Å and 1 Si at 2.25 Å. One Si lies 0.32 Å from a 4-fold site of C, with 4 C at 1.79 to 1.96 Å and 1 Al at 2.25 Å. A 4-fold site of C is empty, 1.03 Å from the Al and 1.24 Å from the Si. Those two atoms are 2.25 Å apart. Of the host's other atoms, these have drawn apart: C–C from 1.54 to 2.29 Å. Its largest moments, in μB, are 0.41 on C and 0.32 on C."}}, {"method": "HSE06, with r²SCAN's change to the finer mesh in its energy", "charge": -1, "stable_for_fermi_levels_eV": [3.08, 5.25], "net_spin_μB": 0, "structure": "One Al lies 0.38 Å from a 4-fold site of C, with 6 C at 1.75 to 2.30 Å and 1 Si at 2.02 Å. One Si lies on a 4-fold site of C, with 3 C at 1.72 to 1.73 Å and 1 Al at 2.02 Å. Those two atoms are 2.02 Å apart.", "energy_eV": {"HSE06": -655.503}, "of_which_Kumagai_Oba_correction_eV": 0.185, "nearest_atoms": ["Al 0.58 -0.58 0.58", "Si -0.58 0.58 -0.58", "C -1.55 -0.47 -1.55", "C 0.47 1.55 -1.55", "C -1.55 1.55 0.47", "C -0.70 -1.42 1.42", "C 1.42 0.70 1.42", "C 1.42 -1.42 -0.70"], "next_state_found": {"method": "HSE06, with r²SCAN's change to the finer mesh in its energy", "higher_by_eV": {"HSE06": 0.17}, "net_spin_μB": 0, "structure": "One Al lies between the sites, with 9 C at 1.71 to 2.36 Å and 1 Si at 2.28 Å. One Si lies 0.31 Å from a 4-fold site of C, with 4 C at 1.78 to 1.84 Å and 1 Al at 2.28 Å. A 4-fold site of C is empty, 1.04 Å from the Al and 1.28 Å from the Si. Those two atoms are 2.28 Å apart. Of the host's other atoms, these have drawn apart: C–C from 1.54 to 2.48 Å."}}, {"method": "HSE06, with r²SCAN's change to the finer mesh in its energy", "charge": -2, "stable_for_fermi_levels_eV": null, "net_spin_μB": 1, "structure": "One Al lies between the sites, with 9 C at 1.75 to 2.32 Å and 1 Si at 2.26 Å. One Si lies 0.35 Å from a 4-fold site of C, with 5 C at 1.80 to 2.00 Å and 1 Al at 2.26 Å. A 4-fold site of C is empty, 1.08 Å from the Al and 1.22 Å from the Si. Those two atoms are 2.26 Å apart. Of the host's other atoms, these have drawn apart: C–C from 1.54 to 2.25 Å and C–C from 1.54 to 2.46 Å. Its largest moments, in μB, are 0.41 on C and 0.31 on C.", "energy_eV": {"HSE06": -650.238}, "of_which_Kumagai_Oba_correction_eV": 0.977}, {"method": "HSE06, with r²SCAN's change to the finer mesh in its energy", "charge": -3, "stable_for_fermi_levels_eV": [5.25, 5.3], "net_spin_μB": 0, "structure": "One Al lies between the sites, with 9 C at 1.78 to 2.30 Å and 1 Si at 2.27 Å. One Si lies 0.35 Å from a 4-fold site of C, with 5 C at 1.80 to 1.86 Å and 1 Al at 2.27 Å. A 4-fold site of C is empty, 1.09 Å from the Al and 1.22 Å from the Si. Those two atoms are 2.27 Å apart. Of the host's other atoms, these have drawn apart: C–C from 1.54 to 2.45 Å and C–C from 1.54 to 2.45 Å.", "energy_eV": {"HSE06": -645.0}, "of_which_Kumagai_Oba_correction_eV": 2.36, "nearest_atoms": ["Al -0.57 0.57 -0.77", "Si 0.66 -0.66 0.69", "C -0.67 -1.18 -0.51", "C 1.18 0.67 -0.51", "C -1.04 1.04 1.05", "C 1.83 -1.83 -0.02", "C 1.76 0.17 1.94", "C -0.17 -1.76 1.94", "C -2.05 0.30 -1.88", "C -0.30 2.05 -1.88", "C -1.10 1.10 -2.72", "C -1.93 1.93 0.10"]}], "search": {"charges_tried": [-5, -4, -3, -2, -1, 0, 1, 2, 3], "r2SCAN_relaxations_in_the_small_cell": 478, "r2SCAN_relaxations_in_the_main_cell": 29, "HSE06_relaxations": 12}, "host_crystal": {"lattice": "relaxed in r²SCAN", "primitive_cell_Å": ["0.0000 1.7800 -1.7800", "-1.7800 -1.7800 0.0000", "0.0000 1.7800 1.7800"], "atoms_Å": ["C -1.3350 0.4450 -1.3350", "C -0.4450 1.3350 1.3350"], "static_permittivity_in_r2SCAN_xx_yy_zz": [5.8, 5.8, 5.8], "supercells": {"small": {"atoms": 96, "nearest_image_Å": 8.7}, "main": {"atoms": 216, "nearest_image_Å": 10.7, "matrix": [[-3, 0, 3], [-3, 0, -3], [-3, -6, -3]], "k_point": [0.23, -0.23, -0.25]}, "large": {"atoms": 512, "nearest_image_Å": 14.2}}}, "run_times": ["search of many r²SCAN relaxations, four at a time, in the small cell, 12 runs (96 atoms): 350 to 828 s each on 16 vCPUs (AMD EPYC).", "r²SCAN relaxation, in the main cell, 33 runs: 29 to 134 s each on 8 vCPUs (AMD EPYC, Intel Xeon).", "HSE06 band edges, in the primitive cell (2 atoms): 8 s on 32 vCPUs (AMD EPYC).", "r²SCAN band edges, in the primitive cell, 2 runs (2 atoms): 6 to 27 s each on 32 vCPUs (AMD EPYC).", "HSE06 relaxation, in the main cell, 13 runs: 4 to 10 s each on one H100.", "r²SCAN single point, in the main cell on 2×2×2 k-points, 22 runs: 27 to 160 s each on 16 vCPUs (AMD EPYC, Intel Xeon).", "r²SCAN single point, in the main cell, 7 runs: 20 to 58 s each on 8 vCPUs (AMD EPYC).", "r²SCAN relaxation, in the large cell: 44 s on 32 vCPUs (AMD EPYC).", "r²SCAN relaxation, in the large cell, 5 runs: 6 to 10 s each on one H100."]}